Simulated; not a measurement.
{"material": "amorphous SiO₂/largely crystalline HfO₂ with an oxide layer of 75% Pa and 25% B", "family": "dipole layers between amorphous silica and largely crystalline hafnia", "design": {"dopant": "B", "codopant": "Pa", "share": 75}, "added_cations_1e14_per_cm2": {"B": 1.81, "Pa": 5.44}, "method": "Learned potentials made this structure. NEP89 quenched the two films, and PET-MAD relaxed them, and then, with every mass set to 25 u, melted the middle of the stack at 5000 K, held it at 3200 K for 4.5 ps, cooled it to 1400 K in 9 ps and then to 100 K, and relaxed it. r²SCAN at 500 eV (PAW, Γ point, dipole correction) then relaxed it for up to 12 steps, towards 0.12 eV/Å. Atoms tagged 0 stayed where the potentials put them, and those tagged 2 moved as one body. The undoped stacks' and crystalline oxides' values were calculated beforehand in the DFT code, with the same PAW files. A threshold shift is the vacuum step of a blank, which is the same stack with a layer of HfO₂, less this stack's.", "check_against_measurements": "This method missed its check: for six elements, differences between mean shifts were 0.32 V off, where 0.25 was allowed and predicting no change gives 0.44. That supports a large change's direction, and not its size. The other quantities are unchecked. No measured shift was compared for B. No measured shift was compared for Pa.", "limits": "There is no silicon channel, gate metal or fixed charge, and the layer was put at the interface by hand. The potentials have no explicit long-range electrostatics. PET-MAD's energies favour large dipoles more than r²SCAN's do, so it probably exaggerates differences between layers. The slab's free faces can set its gap. The melt's height is fixed by an assumed volume for each oxide, which the added thickness mostly repeats.", "note": "This is one small glass. Its step scatters from glass to glass by 0.6 to 1.2 V, depending on the layer, so only the mean of many is a prediction. A state's shares are as the DFT code divides it among the atoms, and another division would give other shares.", "zero_of_the_shifts": "The blank only adds HfO₂ to HfO₂, which should shift nothing, yet its vacuum step lies 0.26 ± 0.05 V from that of the stack with no layer, for an unknown cause. So the zero of these shifts is unsure by about that much, and those from the blank were mostly more negative than the measured ones. This layer's mean shift is negative from the blank and positive from the stack with no layer, so the calculation doesn't show which way it moves a threshold.", "threshold_shift_of_all_cells_V": {"mean": -0.244, "standard_error": 0.064, "cells": 126, "mean_from_the_stack_with_no_layer": 0.022}, "r2SCAN": {"vacuum_step_hafnia_less_silica_eV": -0.6, "slab_gap_eV": 2.854, "highest_filled_state_shares": {"Si": 0.0, "O": 0.95, "Hf": 0.05, "Pa": 0.0, "B": 0.0}, "lowest_empty_state_shares": {"Si": 0.0, "O": 0.11, "Hf": 0.0, "Pa": 0.89, "B": 0.0}, "threshold_shift_V": -0.666, "largest_force_left_eV_per_angstrom": 0.111, "dopants": {"B": {"effective_coordination_number": 3.46, "oxygen_bond_angstrom": 1.423, "share_of_its_oxygens_on_Si": 0.29, "share_of_its_oxygens_on_Hf": 0.71}, "Pa": {"effective_coordination_number": 5.38, "oxygen_bond_angstrom": 2.173, "share_of_its_oxygens_on_Si": 0.38, "share_of_its_oxygens_on_Hf": 0.52}}, "Si_O_Si_bridges": 40, "oxygens_on_one_Si": 16, "O_O_bonds": 0}, "structure_from_the_learned_potentials": {"cell_angstrom": [10.5, 10.5, 29.0], "elements": "Si O Si O O O O O O Si O O Si O O O Si O O O Si O O O Si O O O O O Si O Si Si Si Si Si Si O O O O O Si Si O O O Si O O Si O Si Si O O Si O Si O O O O Si O O O O O Si O O O O Hf O O O O Hf O O Hf O Hf Hf O O O O O Hf O Hf O Hf O Hf Hf Hf O Hf O Hf O Hf O Hf O O Hf O O Hf O Hf O O O O O O Hf Hf Hf Hf O O O O Hf O O O O O O O O O Hf O O O O O O O Pa Pa O O O O O O O B Pa O Pa O O B O Pa Pa O O", "tags": "11010110011110111000000011111010111100011100100100101001100110111001000112222112122212121111211211121212221122211211221112111221122222221111221211111111111111111111111111", "positions_angstrom": [[8.089, 7.183, 15.757], [4.725, 5.334, 14.712], [9.562, 9.841, 6.311], [8.222, 6.261, 9.892], [8.583, 8.67, 5.703], [9.979, 4.425, 10.012], [5.018, 2.563, 14.94], [3.155, 3.699, 7.866], [9.185, 4.072, 5.606], [2.943, 4.914, 11.206], [2.74, 10.16, 10.227], [1.804, 0.787, 12.584], [7.854, 7.77, 9.437], [2.905, 9.26, 7.599], [4.14, 8.011, 9.847], [6.262, 3.44, 10.104], [2.88, 8.887, 9.21], [1.441, 1.63, 7.302], [7.373, 2.01, 5.786], [2.531, 6.176, 7.316], [7.741, 3.559, 6.237], [5.068, 5.57, 7.596], [2.299, 7.861, 5.376], [6.284, 1.317, 8.057], [1.887, 10.046, 11.631], [1.417, 2.747, 9.579], [9.209, 8.651, 9.536], [1.48, 4.324, 11.613], [6.531, 0.156, 12.031], [8.574, 0.166, 7.328], [6.445, 9.339, 12.941], [7.752, 3.458, 7.893], [5.31, 7.492, 10.891], [7.061, 2.475, 9.029], [5.605, 4.273, 11.349], [5.651, 4.011, 14.475], [7.122, 0.737, 6.801], [2.515, 6.272, 5.699], [0.587, 4.054, 7.322], [10.254, 2.246, 11.566], [5.662, 9.576, 14.34], [3.086, 6.156, 12.221], [2.121, 0.061, 5.398], [1.067, 1.28, 5.733], [9.364, 5.645, 10.864], [4.037, 5.784, 5.222], [10.129, 0.573, 5.399], [1.455, 8.09, 9.379], [3.575, 5.255, 8.15], [0.416, 9.106, 6.823], [6.147, 4.073, 12.863], [7.108, 8.424, 6.402], [9.077, 5.118, 12.336], [5.492, 5.781, 6.036], [1.964, 9.177, 6.273], [6.661, 8.249, 10.392], [5.361, 8.077, 12.468], [1.657, 3.068, 8.038], [7.347, 8.009, 7.962], [0.487, 3.37, 10.725], [5.574, 5.889, 10.946], [6.373, 9.893, 6.243], [10.447, 6.925, 11.069], [3.137, 5.471, 9.688], [0.12, 8.346, 10.237], [0.985, 2.749, 5.024], [1.237, 5.369, 5.15], [8.065, 1.638, 9.978], [6.233, 7.219, 5.77], [6.572, 4.59, 5.71], [0.334, 4.105, 5.721], [3.057, 0.542, 14.99], [1.909, 1.942, 18.802], [2.284, 8.307, 22.156], [0.521, 3.374, 23.971], [4.033, 7.193, 22.442], [5.779, 5.787, 21.957], [7.372, 6.95, 20.307], [4.063, 1.666, 20.252], [7.537, 0.567, 23.908], [5.885, 0.493, 19.775], [4.029, 3.378, 23.969], [0.528, 0.565, 23.913], [4.027, 1.942, 22.444], [8.92, 6.103, 14.927], [0.533, 7.191, 22.449], [7.379, 8.162, 18.735], [7.525, 3.376, 23.967], [7.49, 1.226, 16.06], [4.215, 9.628, 19.943], [0.526, 9.91, 19.965], [7.036, 4.425, 18.788], [9.275, 4.526, 23.544], [9.211, 9.273, 18.208], [5.82, 5.627, 19.837], [2.271, 0.53, 21.959], [9.19, 0.415, 19.862], [0.28, 2.608, 14.487], [3.804, 2.737, 18.392], [2.275, 4.525, 23.544], [2.468, 0.155, 19.782], [5.777, 3.058, 22.149], [0.534, 8.253, 18.593], [4.026, 5.817, 23.91], [0.523, 1.94, 22.442], [4.039, 8.626, 23.971], [9.094, 0.028, 16.485], [0.819, 7.015, 20.106], [5.778, 4.527, 23.538], [7.533, 8.626, 23.968], [5.784, 8.31, 22.147], [4.175, 8.298, 18.326], [1.21, 4.114, 19.365], [9.276, 5.786, 21.963], [2.422, 5.668, 19.894], [4.116, 4.393, 19.557], [9.286, 9.778, 23.54], [9.286, 8.308, 22.155], [9.428, 3.811, 16.526], [5.764, 2.058, 18.147], [7.508, 1.714, 20.301], [0.538, 8.623, 23.976], [5.998, 9.605, 18.118], [1.098, 0.874, 14.485], [4.729, 7.41, 14.734], [7.528, 1.942, 22.438], [5.786, 9.775, 23.539], [5.694, 6.958, 18.343], [4.304, 8.558, 16.329], [5.78, 0.534, 21.957], [7.524, 5.819, 23.916], [7.533, 7.193, 22.443], [4.03, 0.567, 23.912], [2.274, 3.054, 22.159], [9.282, 0.533, 21.952], [2.269, 5.782, 21.961], [9.075, 1.377, 18.084], [7.548, 9.715, 20.121], [4.038, 6.916, 20.328], [2.924, 3.857, 16.9], [0.527, 5.815, 23.921], [2.284, 9.776, 23.544], [3.735, 0.763, 17.637], [9.275, 3.06, 22.15], [0.461, 6.981, 16.97], [7.033, 4.064, 15.38], [0.192, 2.076, 20.317], [0.484, 0.181, 16.263], [2.639, 7.025, 14.968], [9.22, 4.093, 14.343], [1.344, 6.956, 13.241], [0.861, 5.189, 14.471], [10.277, 8.185, 13.719], [8.182, 2.339, 13.295], [9.608, 10.473, 14.014], [2.796, 6.517, 18.07], [4.058, 3.782, 11.415], [8.672, 8.74, 15.4], [9.17, 9.059, 13.997], [7.645, 3.018, 17.386], [8.211, 7.016, 17.335], [8.588, 0.957, 11.946], [0.311, 9.679, 11.152], [2.328, 8.707, 12.443], [1.03, 2.765, 19.493], [2.268, 9.129, 18.36], [1.684, 5.447, 16.472], [4.846, 0.56, 15.855], [8.035, 8.907, 13.046], [6.575, 7.191, 15.244]]}, "structure_after_r2SCAN": {"cell_angstrom": [10.5, 10.5, 29.0], "elements": "Si O Si O O O O O O Si O O Si O O O Si O O O Si O O O Si O O O O O Si O Si Si Si Si Si Si O O O O O Si Si O O O Si O O Si O Si Si O O Si O Si O O O O Si O O O O O Si O O O O Hf O O O O Hf O O Hf O Hf Hf O O O O O Hf O Hf O Hf O Hf Hf Hf O Hf O Hf O Hf O Hf O O Hf O O Hf O Hf O O O O O O Hf Hf Hf Hf O O O O Hf O O O O O O O O O Hf O O O O O O O Pa Pa O O O O O O O B Pa O Pa O O B O Pa Pa O O", "tags": "11010110011110111000000011111010111100011100100100101001100110111001000112222112122212121111211211121212221122211211221112111221122222221111221211111111111111111111111111", "positions_angstrom": [[8.098, 7.456, 15.665], [4.882, 5.634, 14.527], [9.562, 9.841, 6.311], [8.247, 6.372, 9.873], [8.583, 8.67, 5.703], [10.094, 4.62, 9.947], [5.04, 2.873, 14.888], [3.155, 3.699, 7.866], [9.185, 4.072, 5.606], [2.985, 5.074, 11.222], [2.768, 10.283, 10.197], [1.759, 1.002, 12.505], [7.879, 7.876, 9.43], [2.905, 9.26, 7.599], [4.173, 8.12, 9.833], [6.218, 3.517, 10.051], [2.905, 8.978, 9.217], [1.441, 1.63, 7.302], [7.373, 2.01, 5.786], [2.531, 6.176, 7.316], [7.741, 3.559, 6.237], [5.068, 5.57, 7.596], [2.299, 7.861, 5.376], [6.284, 1.317, 8.057], [1.906, 10.226, 11.6], [1.393, 2.778, 9.585], [9.233, 8.764, 9.48], [1.535, 4.452, 11.598], [6.532, 0.39, 11.925], [8.574, 0.166, 7.328], [6.439, 9.58, 12.847], [7.752, 3.458, 7.893], [5.344, 7.621, 10.87], [7.028, 2.508, 9.017], [5.644, 4.407, 11.305], [5.723, 4.263, 14.373], [7.122, 0.737, 6.801], [2.515, 6.272, 5.699], [0.587, 4.054, 7.322], [10.203, 2.503, 11.591], [5.678, 9.853, 14.239], [3.084, 6.4, 12.12], [2.121, 0.061, 5.398], [1.067, 1.28, 5.733], [9.414, 5.79, 10.814], [4.037, 5.784, 5.222], [10.129, 0.573, 5.399], [1.485, 8.182, 9.404], [3.575, 5.255, 8.15], [0.416, 9.106, 6.823], [6.272, 4.228, 12.783], [7.108, 8.424, 6.402], [9.096, 5.255, 12.267], [5.492, 5.781, 6.036], [1.964, 9.177, 6.273], [6.699, 8.39, 10.381], [5.397, 8.264, 12.427], [1.657, 3.068, 8.038], [7.347, 8.009, 7.962], [0.529, 3.53, 10.709], [5.618, 6.022, 10.9], [6.373, 9.893, 6.243], [10.45, 7.094, 11.068], [3.171, 5.525, 9.674], [0.134, 8.494, 10.206], [0.985, 2.749, 5.024], [1.237, 5.369, 5.15], [8.082, 1.748, 9.97], [6.233, 7.219, 5.77], [6.572, 4.59, 5.71], [0.334, 4.105, 5.721], [3.154, 0.922, 14.915], [1.899, 2.51, 18.555], [2.232, 8.885, 21.845], [0.469, 3.952, 23.66], [3.98, 7.772, 22.132], [5.726, 6.365, 21.646], [7.304, 7.458, 20.024], [4.046, 2.189, 19.986], [7.485, 1.145, 23.597], [5.802, 0.961, 19.489], [3.976, 3.956, 23.659], [0.475, 1.143, 23.603], [3.974, 2.521, 22.134], [8.82, 6.375, 14.748], [0.48, 7.769, 22.139], [7.318, 8.633, 18.461], [7.472, 3.955, 23.656], [7.354, 1.457, 15.998], [4.179, 10.11, 19.731], [0.487, 10.47, 19.616], [6.888, 4.847, 18.567], [9.223, 5.104, 23.234], [9.113, 9.737, 17.946], [5.745, 6.124, 19.573], [2.219, 1.108, 21.649], [9.155, 0.906, 19.566], [0.282, 2.805, 14.597], [3.815, 3.237, 18.15], [2.222, 5.104, 23.234], [2.458, 0.659, 19.44], [5.724, 3.636, 21.839], [0.467, 8.767, 18.262], [3.973, 6.396, 23.6], [0.47, 2.518, 22.132], [3.987, 9.204, 23.66], [9.096, 0.388, 16.206], [0.762, 7.562, 19.797], [5.726, 5.106, 23.228], [7.48, 9.204, 23.658], [5.731, 8.888, 21.837], [4.1, 8.718, 18.138], [1.101, 4.694, 18.889], [9.224, 6.364, 21.653], [2.346, 6.174, 19.636], [4.023, 4.887, 19.342], [9.234, 10.357, 23.23], [9.234, 8.886, 21.845], [9.422, 4.252, 16.441], [5.712, 2.478, 17.845], [7.494, 2.264, 19.86], [0.485, 9.201, 23.666], [5.897, 10.06, 17.827], [1.217, 1.126, 14.471], [4.744, 7.699, 14.638], [7.476, 2.52, 22.128], [5.733, 10.354, 23.229], [5.662, 7.408, 18.059], [4.215, 8.941, 16.129], [5.728, 1.112, 21.646], [7.472, 6.397, 23.606], [7.48, 7.772, 22.133], [3.977, 1.145, 23.602], [2.222, 3.632, 21.848], [9.229, 1.111, 21.642], [2.217, 6.36, 21.65], [9.211, 1.816, 17.74], [7.48, 10.231, 19.823], [3.967, 7.446, 20.013], [2.953, 4.294, 16.639], [0.474, 6.393, 23.611], [2.232, 10.354, 23.234], [3.686, 1.17, 17.558], [9.223, 3.639, 21.84], [0.429, 7.39, 16.738], [7.114, 4.276, 15.29], [0.106, 2.702, 19.983], [0.555, 0.247, 16.142], [2.649, 7.152, 14.855], [9.222, 4.322, 14.27], [1.339, 7.186, 13.18], [0.767, 5.468, 14.336], [10.295, 8.487, 13.589], [8.208, 2.507, 13.297], [9.584, 10.746, 13.967], [2.767, 6.926, 17.804], [4.098, 3.952, 11.49], [8.671, 9.007, 15.274], [9.178, 9.307, 13.905], [7.683, 3.378, 17.363], [8.282, 7.366, 17.248], [8.609, 1.141, 11.943], [0.34, 9.834, 11.101], [2.379, 8.942, 12.479], [0.962, 3.334, 19.142], [2.244, 9.547, 18.142], [1.558, 5.751, 16.397], [4.957, 0.867, 15.816], [8.051, 9.2, 12.929], [6.547, 7.534, 15.281]]}, "run_times": ["melt and quench of 2 cells with the learned potential PET-MAD, 64 runs (170 atoms): 2,174 to 5,826 s each on 4 vCPUs (AMD EPYC, Intel Xeon).", "r²SCAN relaxation, 128 runs (170 atoms): 224 to 2,794 s each on 16 vCPUs (AMD EPYC, Intel Xeon).", "HSE06 single point, 4 runs (170 atoms): 547 to 1,471 s each on 16 vCPUs (AMD EPYC, Intel Xeon)."]}